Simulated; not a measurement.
{"material": "amorphous La₀.₉Ti₀.₁O₁.₅₅ on GaP", "family": "amorphous insulators on silicon, germanium and other cubic channels", "design": {"channel": "GaP", "host": "La", "guest": "Ti", "share": 0.1, "nitrogen": 0}, "what": "one periodic stack of amorphous La₀.₉Ti₀.₁O₁.₅₅ and GaP(001), with two interfaces", "formula": "Ga48La38Ti4O77P40", "method": "A stack is periodic, with two abrupt interfaces on GaP(001), and has no native oxide, interlayer, hydrogen or fixed charge. Both of the channel's faces end in Ga. The insulator has just enough extra anions to take the electrons of the faces' cut bonds. The insulator was melted and quenched between the faces by the learned potential PET-MAD, with every mass set to 25 u, under restraints that keep the channel whole, its back bonds free of anions, the anions apart and the film unpolarised. Then r²SCAN relaxed it for up to about eight steps at one k-point, with the channel's inner planes held, and lined up the two sides by the potentials at their atoms. The insulator's edges are medians over 6 cells of the glass alone, which PET-MAD quenched and r²SCAN relaxed. They are from PBE0 with 1/ε∞ of exact exchange, in one snapshot of PET-MAD's zero-point and 300 K vibrations. The channel's edges are HSE06's at r²SCAN's lattice, with the valence edge raised as spin–orbit coupling raises r²SCAN's. The code is our DFT code, but for the channel's lattice and spin–orbit shift and the glass's ε∞, which are VASP's.", "check_against_measurements": {"summary": "This method failed its check, against internal photoemission from one group on 12 channels and photoemission from seven groups on silicon. Between channels, a change in the insulator's conduction edge over the channel's valence edge was 0.68 eV off (root mean square), where 0.5 was allowed and predicting no change gives 0.70. A change of insulator was 0.69 eV off for electrons, against 0.64, and 0.87 for holes, against 0.92. Without silica, both were about twice as far off as predicting no change. Against internal photoemission, the conduction edges of insulators other than silica lay 0.5 eV too low on silicon, on average, and 0.5 eV too high on germanium. Barriers for holes were 0.7 eV too high on average, and Al₂O₃'s and HfO₂'s on silicon 0.9 to 2.3 eV too high. Nine of the alloy channels weren't compared, SiGe among them. The channel's gap, which the barrier for electrons subtracts, is unchecked, as are the density, the permittivity and the bonds.", "properties": {}}, "caveats": ["The potential feels no long-range field, and it sets where the ions near the interface end up, and so the interface's dipole. Melting eight pairs again in r²SCAN moved their mean barriers by up to 0.7 eV, and the standard errors leave that out.", "A stack has a gap if r²SCAN gives it over 0.3 eV at its one k-point. The others are averaged in, and the mean is unsound if they are the majority.", "By our own rule, a cell is partly crystallised if its cations' strongest Bragg peak is over half a perfect crystal's. Glassy ones have 0.15 to 0.4 of it, and some lie between.", "The hybrid's gaps of these glasses can miss those of real films by about 2 eV either way. Silica's is 9.9 eV against a measured 8.9 (Afanas'ev and Stesmans, 2000)."], "this_stack": {"electron_barrier_ev": 1.471, "hole_barrier_ev": 1.407, "r2scan_gap_at_one_k_point_ev": 2.053}, "mean_of_all_stacks": {"electron_barrier_ev": 1.304, "hole_barrier_ev": 1.574, "percent_with_a_gap": 100.0}, "partly_crystallised": false, "strongest_bragg_peak_of_the_cations": 0.295, "mean_atom_of_the_channel_faces": {"bonds_to_insulator_anions": 1.938, "bonds_to_insulator_cations": 0.0, "bonds_along_the_face": 0.0, "share_with_under_four_bonds": 0.062}, "largest_force_left_ev_angstrom": 0.479, "quench_ps": 13.8, "structure_from_learned_potential": {"lattice_angstrom": [[10.9, 0.0, 0.0], [0.0, 10.9, 0.0], [0.0, 0.0, 32.627]], "sites_fractional": [["Ga", 0.978, 0.9588, 0.425], ["Ga", 0.2798, 0.2623, 0.4166], ["Ga", 0.0022, 0.4728, 0.4235], ["Ga", 0.261, 0.7735, 0.4116], ["Ga", 0.4831, 0.9849, 0.4213], ["Ga", 0.7532, 0.28, 0.418], ["Ga", 0.4781, 0.5006, 0.4114], ["Ga", 0.7764, 0.7334, 0.4156], ["P", 0.1281, 0.3628, 0.3772], ["P", 0.3861, 0.1223, 0.376], ["P", 0.1184, 0.8851, 0.3749], ["P", 0.3627, 0.6283, 0.3705], ["P", 0.6245, 0.3871, 0.3739], ["P", 0.868, 0.1198, 0.3843], ["P", 0.6263, 0.8625, 0.3808], ["P", 0.8978, 0.6123, 0.376], ["Ga", 0.9948, 0.2417, 0.3362], ["Ga", 0.2506, 0.0044, 0.3339], ["Ga", 0.0047, 0.7514, 0.3335], ["Ga", 0.2427, 0.4951, 0.3326], ["Ga", 0.504, 0.2523, 0.3334], ["Ga", 0.7476, 0.9973, 0.3373], ["Ga", 0.5014, 0.7503, 0.3337], ["Ga", 0.7565, 0.5048, 0.3333], ["P", 0.125, 0.125, 0.2923], ["P", 0.375, 0.375, 0.2923], ["P", 0.125, 0.625, 0.2923], ["P", 0.375, 0.875, 0.2923], ["P", 0.625, 0.125, 0.2923], ["P", 0.875, 0.375, 0.2923], ["P", 0.625, 0.625, 0.2923], ["P", 0.875, 0.875, 0.2923], ["Ga", 0.0, 0.0, 0.2506], ["Ga", 0.25, 0.25, 0.2506], ["Ga", 0.0, 0.5, 0.2506], ["Ga", 0.25, 0.75, 0.2506], ["Ga", 0.5, 0.0, 0.2506], ["Ga", 0.75, 0.25, 0.2506], ["Ga", 0.5, 0.5, 0.2506], ["Ga", 0.75, 0.75, 0.2506], ["P", 0.125, 0.375, 0.2088], ["P", 0.375, 0.125, 0.2088], ["P", 0.125, 0.875, 0.2088], ["P", 0.375, 0.625, 0.2088], ["P", 0.625, 0.375, 0.2088], ["P", 0.875, 0.125, 0.2088], ["P", 0.625, 0.875, 0.2088], ["P", 0.875, 0.625, 0.2088], ["Ga", 0.0, 0.25, 0.167], ["Ga", 0.25, 0.0, 0.167], ["Ga", 0.0, 0.75, 0.167], ["Ga", 0.25, 0.5, 0.167], ["Ga", 0.5, 0.25, 0.167], ["Ga", 0.75, 0.0, 0.167], ["Ga", 0.5, 0.75, 0.167], ["Ga", 0.75, 0.5, 0.167], ["P", 0.125, 0.125, 0.1253], ["P", 0.375, 0.375, 0.1253], ["P", 0.125, 0.625, 0.1253], ["P", 0.375, 0.875, 0.1253], ["P", 0.625, 0.125, 0.1253], ["P", 0.875, 0.375, 0.1253], ["P", 0.625, 0.625, 0.1253], ["P", 0.875, 0.875, 0.1253], ["Ga", 0.0047, 0.9985, 0.084], ["Ga", 0.2521, 0.2509, 0.0819], ["Ga", 0.007, 0.4967, 0.0833], ["Ga", 0.2578, 0.7429, 0.0827], ["Ga", 0.5074, 0.9935, 0.0832], ["Ga", 0.7506, 0.2469, 0.0835], ["Ga", 0.5043, 0.4956, 0.083], ["Ga", 0.7549, 0.7444, 0.0858], ["P", 0.1378, 0.3867, 0.0369], ["P", 0.3926, 0.1299, 0.0406], ["P", 0.1293, 0.8682, 0.0408], ["P", 0.3921, 0.624, 0.0381], ["P", 0.6285, 0.3697, 0.04], ["P", 0.8819, 0.1258, 0.0414], ["P", 0.6337, 0.8606, 0.0428], ["P", 0.8814, 0.6244, 0.0443], ["Ga", 0.9838, 0.2803, 0.0029], ["Ga", 0.2633, 0.0003, 0.0085], ["Ga", 0.9866, 0.7524, 0.9994], ["Ga", 0.3018, 0.4904, 0.9914], ["Ga", 0.4975, 0.2671, 0.9928], ["Ga", 0.7801, 0.9643, 0.0052], ["Ga", 0.5513, 0.714, 0.9959], ["Ga", 0.7565, 0.5038, 0.0026], ["O", 0.0967, 0.7187, 0.5375], ["La", 0.4362, 0.5035, 0.7885], ["La", 0.9661, 0.2751, 0.7456], ["O", 0.2551, 0.2007, 0.4691], ["O", 0.6861, 0.758, 0.5409], ["O", 0.9459, 0.7719, 0.8276], ["O", 0.0873, 0.4587, 0.4726], ["O", 0.7816, 0.328, 0.7748], ["O", 0.3962, 0.2905, 0.8024], ["O", 0.293, 0.3444, 0.63], ["O", 0.3804, 0.7439, 0.528], ["La", 0.3918, 0.9393, 0.8207], ["O", 0.9394, 0.5427, 0.8833], ["Ti", 0.8389, 0.1036, 0.8494], ["O", 0.306, 0.022, 0.6855], ["O", 0.3735, 0.3551, 0.9704], ["O", 0.0044, 0.8724, 0.7452], ["O", 0.2478, 0.4637, 0.5506], ["O", 0.0452, 0.6787, 0.9527], ["La", 0.5357, 0.6456, 0.8863], ["La", 0.5494, 0.7698, 0.4864], ["O", 0.0547, 0.0071, 0.4722], ["O", 0.3925, 0.805, 0.8768], ["O", 0.7176, 0.9164, 0.6577], ["La", 0.7568, 0.4988, 0.7233], ["La", 0.0482, 0.5972, 0.7904], ["O", 0.2343, 0.9175, 0.5823], ["La", 0.6156, 0.1958, 0.7831], ["O", 0.2431, 0.0667, 0.8447], ["La", 0.7313, 0.7851, 0.8004], ["O", 0.5462, 0.6817, 0.8148], ["O", 0.8739, 0.3756, 0.4423], ["O", 0.1439, 0.1722, 0.76], ["La", 0.0452, 0.2233, 0.4807], ["O", 0.4755, 0.6026, 0.456], ["O", 0.9062, 0.6273, 0.5879], ["La", 0.0265, 0.4636, 0.5594], ["La", 0.3864, 0.7551, 0.5996], ["O", 0.7833, 0.1332, 0.602], ["O", 0.8237, 0.0163, 0.8957], ["O", 0.7889, 0.027, 0.8029], ["O", 0.6873, 0.0427, 0.9671], ["O", 0.21, 0.6928, 0.6508], ["O", 0.8194, 0.6698, 0.6791], ["La", 0.1338, 0.4845, 0.6691], ["O", 0.4227, 0.2489, 0.5621], ["O", 0.7296, 0.6322, 0.4609], ["O", 0.4597, 0.5197, 0.6017], ["O", 0.4837, 0.9496, 0.6135], ["La", 0.1836, 0.2934, 0.8232], ["O", 0.4843, 0.1918, 0.6666], ["La", 0.7787, 0.2112, 0.9398], ["O", 0.0998, 0.88, 0.8901], ["La", 0.3321, 0.2105, 0.7305], ["La", 0.6981, 0.5585, 0.5882], ["O", 0.9061, 0.1869, 0.6825], ["O", 0.4638, 0.0562, 0.7611], ["O", 0.8364, 0.4923, 0.5234], ["La", 0.1791, 0.8661, 0.7055], ["O", 0.8834, 0.8655, 0.9749], ["O", 0.3858, 0.3809, 0.4388], ["La", 0.89, 0.7397, 0.5153], ["La", 0.8612, 0.9737, 0.7072], ["La", 0.0738, 0.4579, 0.9272], ["O", 0.2131, 0.3017, 0.8925], ["O", 0.4867, 0.7845, 0.9499], ["O", 0.9041, 0.8988, 0.5655], ["O", 0.8682, 0.3959, 0.9767], ["O", 0.012, 0.2262, 0.9497], ["O", 0.6651, 0.3046, 0.4672], ["O", 0.6792, 0.8383, 0.7304], ["O", 0.5675, 0.2365, 0.9416], ["O", 0.6838, 0.1103, 0.7205], ["O", 0.8689, 0.8437, 0.4459], ["O", 0.023, 0.371, 0.623], ["La", 0.7011, 0.9293, 0.5887], ["O", 0.0005, 0.4021, 0.8089], ["La", 0.4719, 0.4532, 0.6752], ["Ti", 0.6779, 0.7425, 0.6781], ["O", 0.5561, 0.3763, 0.7371], ["La", 0.3464, 0.0988, 0.617], ["La", 0.0416, 0.7945, 0.6066], ["O", 0.1816, 0.7201, 0.4575], ["La", 0.2551, 0.779, 0.93], ["O", 0.0274, 0.9519, 0.6575], ["La", 0.5291, 0.9792, 0.6995], ["La", 0.0732, 0.9397, 0.8104], ["La", 0.8032, 0.442, 0.8377], ["La", 0.9137, 0.7726, 0.9002], ["O", 0.0003, 0.137, 0.8444], ["O", 0.5958, 0.4765, 0.5223], ["O", 0.5493, 0.4433, 0.8558], ["La", 0.6982, 0.2234, 0.6584], ["O", 0.6821, 0.4299, 0.6503], ["O", 0.9972, 0.4785, 0.7238], ["O", 0.2669, 0.9907, 0.954], ["O", 0.5331, 0.0367, 0.4725], ["O", 0.2911, 0.4216, 0.7146], ["Ti", 0.3622, 0.395, 0.5832], ["La", 0.2782, 0.5586, 0.4868], ["La", 0.208, 0.8798, 0.5089], ["O", 0.236, 0.5157, 0.8091], ["O", 0.6063, 0.7237, 0.6251], ["La", 0.5924, 0.9493, 0.9128], ["O", 0.6564, 0.6009, 0.9704], ["O", 0.3719, 0.8701, 0.4412], ["La", 0.1323, 0.0923, 0.9071], ["O", 0.241, 0.8549, 0.7763], ["O", 0.5268, 0.0809, 0.8608], ["O", 0.2608, 0.5615, 0.9417], ["O", 0.811, 0.5918, 0.7849], ["O", 0.7588, 0.245, 0.8659], ["La", 0.9838, 0.1537, 0.6125], ["Ti", 0.7165, 0.4696, 0.4868], ["La", 0.4744, 0.2321, 0.4915], ["O", 0.5798, 0.6229, 0.7047], ["O", 0.0301, 0.2436, 0.5465], ["O", 0.6964, 0.7821, 0.8789], ["La", 0.4459, 0.2759, 0.884]]}, "structure_after_r2scan": {"lattice_angstrom": [[10.9, 0.0, 0.0], [0.0, 10.9, 0.0], [0.0, 0.0, 32.627]], "sites_fractional": [["Ga", 0.9703, 0.9698, 0.4235], ["Ga", 0.2715, 0.2652, 0.4179], ["Ga", 0.9989, 0.4725, 0.4258], ["Ga", 0.2572, 0.7696, 0.4112], ["Ga", 0.4746, 0.9929, 0.4211], ["Ga", 0.7507, 0.288, 0.4195], ["Ga", 0.4786, 0.4979, 0.4128], ["Ga", 0.7659, 0.7465, 0.4169], ["P", 0.1258, 0.3697, 0.3774], ["P", 0.3773, 0.1267, 0.3758], ["P", 0.1148, 0.8842, 0.3753], ["P", 0.3664, 0.6285, 0.3715], ["P", 0.6223, 0.3871, 0.3733], ["P", 0.8604, 0.122, 0.3828], ["P", 0.6202, 0.8708, 0.3802], ["P", 0.8882, 0.6145, 0.3791], ["Ga", 0.9938, 0.2427, 0.3372], ["Ga", 0.2477, 0.002, 0.3342], ["Ga", 0.001, 0.748, 0.3348], ["Ga", 0.2444, 0.4958, 0.3333], ["Ga", 0.5023, 0.2509, 0.3336], ["Ga", 0.7462, 0.9976, 0.3368], ["Ga", 0.5019, 0.7514, 0.334], ["Ga", 0.7561, 0.5051, 0.3337], ["P", 0.125, 0.125, 0.2923], ["P", 0.375, 0.375, 0.2923], ["P", 0.125, 0.625, 0.2923], ["P", 0.375, 0.875, 0.2923], ["P", 0.625, 0.125, 0.2923], ["P", 0.875, 0.375, 0.2923], ["P", 0.625, 0.625, 0.2923], ["P", 0.875, 0.875, 0.2923], ["Ga", 0.0, 0.0, 0.2506], ["Ga", 0.25, 0.25, 0.2506], ["Ga", 0.0, 0.5, 0.2506], ["Ga", 0.25, 0.75, 0.2506], ["Ga", 0.5, 0.0, 0.2506], ["Ga", 0.75, 0.25, 0.2506], ["Ga", 0.5, 0.5, 0.2506], ["Ga", 0.75, 0.75, 0.2506], ["P", 0.125, 0.375, 0.2088], ["P", 0.375, 0.125, 0.2088], ["P", 0.125, 0.875, 0.2088], ["P", 0.375, 0.625, 0.2088], ["P", 0.625, 0.375, 0.2088], ["P", 0.875, 0.125, 0.2088], ["P", 0.625, 0.875, 0.2088], ["P", 0.875, 0.625, 0.2088], ["Ga", 0.0, 0.25, 0.167], ["Ga", 0.25, 0.0, 0.167], ["Ga", 0.0, 0.75, 0.167], ["Ga", 0.25, 0.5, 0.167], ["Ga", 0.5, 0.25, 0.167], ["Ga", 0.75, 0.0, 0.167], ["Ga", 0.5, 0.75, 0.167], ["Ga", 0.75, 0.5, 0.167], ["P", 0.125, 0.125, 0.1253], ["P", 0.375, 0.375, 0.1253], ["P", 0.125, 0.625, 0.1253], ["P", 0.375, 0.875, 0.1253], ["P", 0.625, 0.125, 0.1253], ["P", 0.875, 0.375, 0.1253], ["P", 0.625, 0.625, 0.1253], ["P", 0.875, 0.875, 0.1253], ["Ga", 0.0021, 0.0011, 0.0828], ["Ga", 0.2477, 0.2544, 0.0816], ["Ga", 0.0054, 0.498, 0.0829], ["Ga", 0.2555, 0.7452, 0.0825], ["Ga", 0.5041, 0.9964, 0.0834], ["Ga", 0.7494, 0.2481, 0.0828], ["Ga", 0.5013, 0.4964, 0.0828], ["Ga", 0.7521, 0.7468, 0.0859], ["P", 0.1341, 0.3893, 0.0359], ["P", 0.3862, 0.1317, 0.0409], ["P", 0.1267, 0.8683, 0.04], ["P", 0.3856, 0.6238, 0.0393], ["P", 0.6229, 0.3697, 0.04], ["P", 0.8781, 0.1285, 0.04], ["P", 0.6282, 0.8639, 0.044], ["P", 0.8755, 0.6239, 0.0448], ["Ga", 0.9756, 0.29, 0.0009], ["Ga", 0.2544, 0.0072, 0.0069], ["Ga", 0.9803, 0.7509, 0.9998], ["Ga", 0.2932, 0.4968, 0.99], ["Ga", 0.4876, 0.2662, 0.9932], ["Ga", 0.7725, 0.965, 0.005], ["Ga", 0.5379, 0.7218, 0.9973], ["Ga", 0.7456, 0.5089, 0.0024], ["O", 0.0578, 0.7204, 0.5353], ["La", 0.4025, 0.5356, 0.7858], ["La", 0.9405, 0.2694, 0.756], ["O", 0.2503, 0.2107, 0.4713], ["O", 0.6395, 0.772, 0.546], ["O", 0.9101, 0.7911, 0.8288], ["O", 0.0761, 0.462, 0.4764], ["O", 0.7436, 0.3416, 0.7796], ["O", 0.3978, 0.3304, 0.8077], ["O", 0.2704, 0.3435, 0.6393], ["O", 0.3539, 0.7349, 0.5252], ["La", 0.3694, 0.9464, 0.8172], ["O", 0.9294, 0.5653, 0.8789], ["Ti", 0.8184, 0.1141, 0.8482], ["O", 0.273, 0.0354, 0.6789], ["O", 0.3779, 0.3685, 0.9694], ["O", 0.9791, 0.9341, 0.7446], ["O", 0.2142, 0.4765, 0.5574], ["O", 0.03, 0.6805, 0.9518], ["La", 0.5113, 0.6715, 0.8878], ["La", 0.5253, 0.7859, 0.4872], ["O", 0.0478, 0.0166, 0.4706], ["O", 0.3702, 0.8422, 0.8811], ["O", 0.6871, 0.9103, 0.6562], ["La", 0.7485, 0.5044, 0.7267], ["La", 0.0187, 0.5963, 0.8003], ["O", 0.2028, 0.9138, 0.5779], ["La", 0.5768, 0.2039, 0.783], ["O", 0.2135, 0.0721, 0.8397], ["La", 0.7014, 0.7993, 0.8015], ["O", 0.502, 0.714, 0.8164], ["O", 0.8942, 0.3455, 0.44], ["O", 0.1442, 0.225, 0.7511], ["La", 0.0378, 0.2282, 0.486], ["O", 0.4975, 0.579, 0.4622], ["O", 0.8692, 0.648, 0.5889], ["La", 0.9916, 0.485, 0.5594], ["La", 0.3554, 0.7547, 0.5972], ["O", 0.7557, 0.1541, 0.6088], ["O", 0.8456, 0.0344, 0.8957], ["O", 0.7369, 0.0365, 0.8074], ["O", 0.6823, 0.0286, 0.964], ["O", 0.1733, 0.7129, 0.6519], ["O", 0.8037, 0.6875, 0.6861], ["La", 0.1035, 0.5088, 0.6763], ["O", 0.3794, 0.2565, 0.5623], ["O", 0.7098, 0.6651, 0.4633], ["O", 0.4254, 0.5237, 0.6024], ["O", 0.4548, 0.9402, 0.6022], ["La", 0.1841, 0.2986, 0.8195], ["O", 0.4735, 0.1581, 0.6552], ["La", 0.7695, 0.2046, 0.9409], ["O", 0.0798, 0.8867, 0.8913], ["La", 0.3188, 0.2475, 0.714], ["La", 0.6657, 0.5774, 0.5911], ["O", 0.8729, 0.2194, 0.6882], ["O", 0.4185, 0.079, 0.7568], ["O", 0.7867, 0.5196, 0.5233], ["La", 0.1476, 0.8908, 0.7051], ["O", 0.8815, 0.8687, 0.9774], ["O", 0.3789, 0.3831, 0.4389], ["La", 0.8495, 0.7509, 0.5167], ["La", 0.8267, 0.9973, 0.7033], ["La", 0.0613, 0.4689, 0.9213], ["O", 0.2032, 0.3075, 0.8909], ["O", 0.4577, 0.7952, 0.9549], ["O", 0.8679, 0.9128, 0.563], ["O", 0.8559, 0.401, 0.9764], ["O", 0.0013, 0.2374, 0.9478], ["O", 0.6529, 0.3327, 0.4658], ["O", 0.6535, 0.8606, 0.7323], ["O", 0.5473, 0.2146, 0.943], ["O", 0.6489, 0.1174, 0.7202], ["O", 0.8655, 0.8544, 0.4452], ["O", 0.0003, 0.4063, 0.6253], ["La", 0.6742, 0.9611, 0.5892], ["O", 0.983, 0.3995, 0.8146], ["La", 0.4553, 0.5203, 0.6762], ["Ti", 0.6582, 0.7529, 0.6858], ["O", 0.5203, 0.359, 0.7223], ["La", 0.3164, 0.0891, 0.6104], ["La", 0.0091, 0.8149, 0.6055], ["O", 0.1841, 0.7026, 0.456], ["La", 0.2292, 0.7902, 0.9312], ["O", 0.9948, 0.9775, 0.6538], ["La", 0.495, 0.9873, 0.6981], ["La", 0.0504, 0.9409, 0.8113], ["La", 0.7691, 0.451, 0.8421], ["La", 0.8862, 0.7913, 0.9016], ["O", 0.9732, 0.1478, 0.831], ["O", 0.5499, 0.4541, 0.5289], ["O", 0.554, 0.4709, 0.8659], ["La", 0.658, 0.2545, 0.6645], ["O", 0.6578, 0.4632, 0.6516], ["O", 0.9725, 0.4858, 0.7317], ["O", 0.2527, 0.0087, 0.9525], ["O", 0.5233, 0.0436, 0.4726], ["O", 0.2816, 0.4807, 0.7185], ["Ti", 0.3246, 0.3965, 0.5895], ["La", 0.2727, 0.5464, 0.4908], ["La", 0.1777, 0.8681, 0.5061], ["O", 0.2167, 0.5317, 0.8154], ["O", 0.5515, 0.7103, 0.6402], ["La", 0.5332, 0.9771, 0.916], ["O", 0.6457, 0.6122, 0.9724], ["O", 0.365, 0.8727, 0.4398], ["La", 0.1115, 0.1019, 0.9035], ["O", 0.215, 0.8559, 0.7742], ["O", 0.4885, 0.1023, 0.8602], ["O", 0.2509, 0.5686, 0.9409], ["O", 0.7798, 0.6001, 0.79], ["O", 0.7427, 0.2505, 0.871], ["La", 0.9559, 0.1905, 0.6194], ["Ti", 0.654, 0.4927, 0.4899], ["La", 0.4637, 0.241, 0.4947], ["O", 0.5732, 0.6341, 0.7208], ["O", 0.9996, 0.2627, 0.5508], ["O", 0.6658, 0.8099, 0.8816], ["La", 0.4352, 0.3037, 0.8873]]}, "definitions": "The barrier for holes is the channel's valence edge less the insulator's, and that for electrons is the insulator's conduction edge less the channel's. By our own rule, the glass's valence edge passes over one filled level for every 20 anions, which in oxides usually puts it 0.2 to 0.7 eV under the highest, and with nitrogen can put it further. Its conduction edge passes over up to as many empty levels that are spread over fewer than ten atoms.", "run_times": ["r²SCAN and HSE06 on the channel's crystal in our DFT code (8 atoms): 15 s on 16 vCPUs (AMD EPYC).", "melt, quench and vibrations of the glass with PET-MAD, 6 runs (92 atoms): 1,781 to 1,910 s each on 4 vCPUs (AMD EPYC).", "r²SCAN relaxation of the glass in our DFT code, 6 runs (92 atoms): 167 to 620 s each on 16 vCPUs (AMD EPYC).", "levels of the glass in our DFT code, once with HSE06 and twice with dielectric-dependent PBE0, 6 runs (92 atoms): 241 to 458 s each on 16 vCPUs (AMD EPYC, Intel Xeon).", "melt and quench of the insulator on the channel with PET-MAD, 10 runs (207 atoms): 588 to 1,758 s each on 16 vCPUs (AMD EPYC, Intel Xeon).", "r²SCAN relaxation of the stack in our DFT code, 10 runs (207 atoms): 202 to 767 s each on 16 vCPUs (AMD EPYC, Intel Xeon)."]}